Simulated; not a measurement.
{"formula": "BaZn2GaAl", "space_group": "I-4m2", "property": "plasma frequency and Fermi velocity", "method": {"name": "r²SCAN", "program": "The DFT code and BoltzTraP2 26.3.1", "known_error": "In our tests on 28 metals, its plasma frequencies missed the measured ones by 13% in the median and were mostly too high, most of all in the magnets Fe and FeSn, at 1.7 and 2.6 times the measured."}, "notes": ["BoltzTraP2 interpolated the bands from 444 irreducible k-points. The sums over the Fermi surface are at 300 K, without spin–orbit coupling. The plasma frequency is Drude's, unscreened. All electrons are taken to have one mean free path λ, which isn't calculated. Correlations that make electrons heavier are left out."], "values": {"plasma_frequency_eV": 5.47, "rms_fermi_velocity_1e5_m_per_s": 7.9, "resistivity_times_mean_free_path_1e-16_ohm_m2": 13.5, "lowest_plasma_frequency_eV": 4.27, "highest_plasma_frequency_eV": 5.98, "resistivity_times_mean_free_path_along_best_axis_1e-16_ohm_m2": 11.4, "resistivity_times_mean_free_path_along_worst_axis_1e-16_ohm_m2": 21.2}, "structure": {"cell": {"a": 4.389, "c": 11.448}, "sites": [["Ba", "2a", 0, 0, 0], ["Zn", "4e", 0, 0, 0.3803], ["Ga", "2c", 0, 0.5, 0.25], ["Al", "2d", 0, 0.5, 0.75]], "relaxed_in": "r²SCAN", "starting_structure": "a calculated one from the Alexandria database"}, "ground_state": {"method": "r²SCAN", "program": "dft", "energy_above_hull_meV_per_atom": 51, "magnetic_order": "none"}, "notes_on_the_results": {"notes": ["The plasma frequency is 5.98 eV in the ab plane and 4.27 along c, with a root mean square of 5.47. On their own k-mesh, these sums have 0.40 states per eV and atom at the Fermi level.", "The resistivity times λ is 11.4 × 10⁻¹⁶ Ω m² in the ab plane and 21.2 along c, with a harmonic mean of 13.5."]}, "run_times": {"this_property": ["r²SCAN single point with band energies, 4 runs (5 atoms, 400 k-points): from 11 s (bands at 87 k-points) to 25 s (bands at 320 k-points) on 4 vCPUs (AMD EPYC), summing to 75 s.", "r²SCAN single point with band energies (5 atoms, 400 k-points, bands at 444 k-points): 9 s on 16 vCPUs (AMD EPYC).", "BoltzTraP2, band interpolation and Boltzmann transport, 3 runs (5 atoms, 3 bands): from 8 s (87 irreducible k-points) to 11 s (444 irreducible k-points) on 4 vCPUs (Intel Xeon), summing to 30 s.", "Together these used 9.4 vCPU-minutes."]}}